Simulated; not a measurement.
{"formula": "ZrPd12Au6", "space_group": "R-3", "property": "relaxed structure and formation energy", "method": {"name": "r²SCAN", "program": "dft", "known_error": "On alloys and other crystals with few anions or none in our tests, it missed measured formation enthalpies by 0.05 eV per atom and volumes by 1.5% on average. Its competing phases and elements may have used any of our builds. Put on one zero, their energies agreed within 0.13 meV per atom in nine of ten, but about one magnetic run in fifty ended in another state."}, "notes": ["A learned potential took the relaxation's first steps, and DFT finished it. No distortion of lower symmetry was looked for, except any that an order of spins or orbitals brings, so the crystal may be unstable against one.", "The values with spin–orbit coupling rest on a further run, with no atom moved. All the others leave it out.", "The hull is built from a list of measured and predicted phases of these elements, in the same method. Most of those were relaxed by a learned potential and then loosely by DFT, which in a few left the potential's cell as it was.", "In our tests the cohesive energies of 22 transition metals missed by 0.4 eV per atom on average, and a compound carries its elements' errors in proportion.", "The states at the Fermi level are averaged over about 0.1 eV.", "A label such as Pd1 counts that element's sites, in the structure's order.", "The formation energy is relative to ω-Zr (lower in r²SCAN than its usual form), fcc Pd (ferromagnetic in r²SCAN, unlike the real metal; the moments lower that metal by about 10 meV per Pd atom) and fcc Au.", "Our list of phases has no other structure of this formula, so none was compared."], "structure": {"cell": {"a": 12.289, "c": 6.952}, "sites": [["Zr", "3a", 0, 0, 0], ["Pd", "18f", 0.0171, 0.1383, 0.6692], ["Pd", "18f", 0.0721, 0.5623, 0.6672], ["Au", "18f", 0.0339, 0.2788, 0.3303]], "relaxed_in": "r²SCAN", "before_relaxation": {"source": "a guess, made by putting other elements into another crystal's structure, and relaxing or resizing it with learned potentials", "space_group": "R-3", "cell": {"a": 12.329, "c": 6.971}, "sites": [["Zr", "3a", 0, 0, 0], ["Pd", "18f", 0.0167, 0.138, 0.6691], ["Pd", "18f", 0.0715, 0.562, 0.6663], ["Au", "18f", 0.0337, 0.2779, 0.3308]]}}, "values": {"formation_energy_eV_per_atom": -0.272, "energy_above_hull_meV_per_atom": 0, "cohesive_energy_eV_per_atom": 4.24, "band_gap_eV": 0.0, "states_at_fermi_level_per_eV_per_atom": 0.39, "unenhanced_sommerfeld_coefficient_mJ_per_K2_per_mol_of_atoms": 0.91, "density_g_per_cm3": 13.97, "volume_Å3_per_atom": 15.95, "magnetic_order": "none", "formation_energy_with_spin_orbit_eV_per_atom": -0.277, "band_gap_with_spin_orbit_eV": 0.0, "states_at_fermi_level_with_spin_orbit_per_eV_per_atom": 0.39, "dimensions_of_bonding": 3, "is_polar": false, "nearest_neighbours_Å": {"Pd–Pd": 2.78, "Pd–Au": 2.8, "Zr–Pd": 2.8}, "neighbours": {"Zr": "12 Pd at 2.80 Å [cuboctahedron]", "Pd1": "7 Pd at 2.78 to 2.86 Å, 4 Au at 2.80 to 2.87 Å and 1 Zr at 2.80 Å [cuboctahedron]", "Pd2": "1 Zr at 2.80 Å, 6 Pd at 2.80 to 2.86 Å and 5 Au at 2.81 to 2.87 Å [cuboctahedron]", "Au": "9 Pd at 2.80 to 2.87 Å and 3 Au at 2.84 Å [cuboctahedron]"}, "shortest_distances_of_other_pairs_Å": {"Zr–Au": 3.97}, "lowest_mixture_of_other_formulas": [{"formula": "PdAu", "space_group": "I4_1/amd", "share_of_atoms": 0.526, "formation_energy_eV_per_atom": -0.111, "structure_is_from": "our own calculations"}, {"formula": "ZrPd8", "space_group": "I4/mmm", "share_of_atoms": 0.237, "formation_energy_eV_per_atom": -0.439, "structure_is_by_analogy": true}, {"formula": "ZrPd6Au2", "space_group": "P4_2/mnm", "share_of_atoms": 0.237, "formation_energy_eV_per_atom": -0.464, "structure_is_from": "Alexandria"}], "energy_above_that_mixture_meV_per_atom": 0}, "notes_on_the_results": {"notes": ["The relaxed crystal is itself among the listed phases, one built by analogy with a form of Pd₁₂Au₆Sn.", "No lower state came from starting with parallel spins."]}, "run_times": {"relaxation_and_ground_state": ["The learned potential PET-MAD, first guess at the structure, which DFT may not use (19 atoms): 16 s on 4 vCPUs (AMD EPYC).", "r²SCAN single point, 2 runs (19 atoms): 37 s (32 k-points, spin-polarised) and 43 s (5×5×5 k-mesh, light settings) on 4 vCPUs (Intel Xeon).", "r²SCAN single point, 3 runs (19 atoms): from 11 s (5×5×5 k-mesh, spin-polarised, light settings) to 26 s (7×7×7 k-mesh) on 16 vCPUs, summing to 59 s.", "r²SCAN relaxation (19 atoms, 135 k-points, 5 steps): 22 s on 16 vCPUs (Intel Xeon).", "r²SCAN single point with band energies (19 atoms, 175 k-points, bands at 146 k-points): 24 s on 16 vCPUs (AMD EPYC).", "r²SCAN single point with density of states (19 atoms, 80 k-points, 640-point k-mesh for the density of states): 30 s on 16 vCPUs (Intel Xeon).", "r²SCAN+SOC single point with density of states (19 atoms, 80 k-points, 640-point k-mesh for the density of states): 2.3 min on 16 vCPUs (Intel Xeon).", "Together these used 79 vCPU-minutes."]}}